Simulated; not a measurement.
{"formula": "Ac2MgTiS6", "space_group": "C2/m", "property": "Bader charges", "method": {"name": "r²SCAN, with Bader's analysis of the density", "program": "our DFT code", "known_error": "In our tests on over 100 crystals, our DFT code's and VASP's mean charges of an element differed by 0.01 e in the median, and by about 0.3 e at most, in perchlorates, where our DFT code's match a calculation with all the electrons."}, "notes": ["A Bader charge is not an oxidation state: in a salt it's usually smaller, and in an alloy it also counts how the atoms share the space.", "Our own script averages the atoms' charges, and gives any maximum of the density on a bond between two like atoms of a non-metal or metalloid to those atoms.", "The values leave out spin–orbit coupling.", "The remaining notes are on the crystal's structure and ground state.", "The gap in r²SCAN is typically 20 to 30% too narrow, by our tests."], "structure": {"cell": {"a": 11.789, "b": 6.735, "c": 6.976, "beta": 125.28}, "sites": [["Mg", "2a", 0, 0, 0], ["Ac", "4i", 0.2495, 0, 0.7351], ["Ti", "2d", 0, 0.5, 0.5], ["S", "4i", 0.257, 0, 0.167], ["S", "8j", 0.0502, 0.2521, 0.308]], "relaxed_in": "r²SCAN", "starting_structure": "a calculated one from the Alexandria database"}, "values": {"mean_charges_e": {"Mg": 1.71, "Ac": 2.13, "Ti": 1.92, "S": -1.32}, "mean_basin_volumes_Å3": {"Mg": 5.4, "Ac": 24.8, "Ti": 8.7, "S": 27.1}}, "ground_state": {"method": "r²SCAN", "program": "our DFT code", "energy_above_hull_meV_per_atom": 22, "magnetic_order": "none"}, "run_times": {"this_property": ["Our DFT code, r²SCAN single point with Bader charges (10 atoms, 192 k-points): 46 s on 4 vCPUs (Intel Xeon)."]}}